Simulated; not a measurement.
{"formula": "Mn4Pd15Au", "space_group": "P4/mmm", "property": "electric field gradients and quadrupole couplings", "method": {"name": "r²SCAN", "program": "our DFT code", "known_error": "These runs use our DFT code's usual PAW data, as the ground state did."}, "notes": ["The gradients are for atoms at rest. Vzz is the tensor's principal value of largest size. A coupling is the size of eQVzz/h, for the isotope's tabulated quadrupole moment Q (Stone, IAEA, INDC(NDS)-0833, 2021). A site's number counts its element's sites in the structure's order.", "Spin–orbit coupling is left out, which can move the gradients at and beside Au. In our tests it moved some heavy elements' by next to nothing, and Bi's in Bi₂Se₃ by over half.", "The gradients are those of the magnetic state, whose order, uneven filling of the orbitals or slight distortion can give a site a gradient or an asymmetry that the structure's symmetry forbids. Where it makes a site's atoms differ, the largest is given. An NQR line leaves out the hyperfine field of that order, which would split it.", "The remaining notes are on the crystal's structure and ground state.", "r²SCAN can give a metal moments that are too large, or that the real one lacks, and can choose the wrong order."], "caution": "Some of these results are doubtful; see the notes after them.", "values": {"sites": {"Mn1": {"Vzz_1e21_V_per_m2": -0.26, "asymmetry": 0.0, "isotope": "55Mn", "quadrupole_coupling_size_MHz": 2.08, "highest_NQR_line_MHz": 0.624}, "Mn2": {"Vzz_1e21_V_per_m2": -0.05, "asymmetry": 0.0, "isotope": "55Mn", "quadrupole_coupling_size_MHz": 0.365, "highest_NQR_line_MHz": 0.109}, "Pd1": {"Vzz_1e21_V_per_m2": 2.68, "asymmetry": 0.0, "isotope": "105Pd", "quadrupole_coupling_size_MHz": 42.7, "highest_NQR_line_MHz": 12.8}, "Pd2": {"Vzz_1e21_V_per_m2": -2.43, "asymmetry": 0.03, "isotope": "105Pd", "quadrupole_coupling_size_MHz": 38.7, "highest_NQR_line_MHz": 11.6}, "Pd3": {"Vzz_1e21_V_per_m2": -1.91, "asymmetry": 0.0, "isotope": "105Pd", "quadrupole_coupling_size_MHz": 30.4, "highest_NQR_line_MHz": 9.13}, "Pd4": {"Vzz_1e21_V_per_m2": -2.27, "asymmetry": 0.0, "isotope": "105Pd", "quadrupole_coupling_size_MHz": 36.3, "highest_NQR_line_MHz": 10.9}, "Pd5": {"Vzz_1e21_V_per_m2": null}, "Pd6": {"Vzz_1e21_V_per_m2": -2.38, "asymmetry": 0.28, "isotope": "105Pd", "quadrupole_coupling_size_MHz": 38.0, "highest_NQR_line_MHz": 11.2}, "Au": {"Vzz_1e21_V_per_m2": 1.7, "asymmetry": 0.0, "Vzz_axis": "along c", "isotope": "197Au", "quadrupole_coupling_size_MHz": 22.5, "highest_NQR_line_MHz": 11.2}}}, "structure": {"cell": {"a": 3.914, "c": 19.584}, "sites": [["Mn", "2g", 0, 0, 0.2021], ["Mn", "2g", 0, 0, 0.4009], ["Pd", "1c", 0.5, 0.5, 0], ["Pd", "2e", 0, 0.5, 0.5], ["Pd", "2h", 0.5, 0.5, 0.2028], ["Pd", "2h", 0.5, 0.5, 0.4007], ["Pd", "4i", 0, 0.5, 0.104], ["Pd", "4i", 0, 0.5, 0.3016], ["Au", "1a", 0, 0, 0]], "relaxed_in": "r²SCAN", "starting_structure": "a guess, made by putting other elements into another crystal's structure, and relaxing or resizing it with learned potentials"}, "ground_state": {"method": "r²SCAN", "program": "our DFT code", "energy_above_hull_meV_per_atom": 6, "magnetic_order": "antiferromagnetic", "kind_of_order_is_decided_in_this_method": false}, "notes_on_the_results": {"notes": ["In 10²¹ V/m², Vzz comes out as −0.15 (asymmetry 0.21) at Pd5. That isn't given as a value, since it changes much with the k-points.", "At Au, a coarser mesh of k-points changes the gradient by 23%.", "By Löwdin's projections in our DFT code, Au's d orbitals hold 9.71 electrons, and dxy + dx²−y² − (dxz + dyz)/2 − dz² is 0.00, with z along the axis of Vzz. These counts move charge from anions to cations, so they compare only between sites with like neighbours, and to about 0.03 electron. A positive imbalance makes Vzz more positive, but uneven p orbitals, which aren't counted, often outweigh it.", "The gradient at Pd1, Pd2, Pd3, Pd4 and Pd6 is what is left of large parts that cancel. In our repeats of gradients over 0.3 × 10²¹ V/m² that passed our other checks, our DFT code's and VASP's sizes differed by over a quarter at 3 of 36 sites of Pd.", "The gradient at Au is less sure than the known error says. Those of linear gold(I) were 11 to 38% too small, and those of square-planar gold(III) up to 1.9 mm/s off, most of all where the measured one is near zero.", "At Mn1, Mn2, Pd1, Pd2, Pd3, Pd4 and Pd6, a coarser mesh of k-points may change the gradient by up to a quarter, or by 0.04 × 10²¹ V/m² where it is small.", "The remaining notes are on the crystal's structure and ground state.", "The magnetic order is undecided, since the lowest states are too close to rank with confidence."]}, "run_times": {"this_property": ["Our DFT code, r²SCAN single point with electric field gradients (40 atoms, 196 k-points, spin-polarised): 7.5 min on 16 vCPUs (Intel Xeon).", "Our DFT code, r²SCAN single point with electric field gradients on a coarser k-mesh as a check (40 atoms, 128 k-points, spin-polarised): 3.1 min on 16 vCPUs (Intel Xeon).", "Our DFT code, r²SCAN single point (40 atoms, 392 k-points, spin-polarised): 7.1 min on 16 vCPUs (Intel Xeon).", "Together these used 4.7 vCPU-hours."]}}